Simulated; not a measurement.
{"formula": "IrTeI", "space_group": "P2_1/m", "property": "electric field gradients and quadrupole couplings", "method": {"name": "r²SCAN+rVV10", "program": "dft", "known_error": "These runs use's own PAW data, which differ from the ground state's."}, "notes": ["The gradients are for atoms at rest. Vzz is the tensor's principal value of largest size. A coupling is the size of eQVzz/h, for the isotope's tabulated quadrupole moment Q (Stone, IAEA, INDC(NDS)-0833, 2021).", "Spin–orbit coupling is left out, which can move the gradients at and beside Ir, Te and I. In our tests it moved some heavy elements' by next to nothing, and Bi's in Bi₂Se₃ by over half."], "caution": "Some of these results are doubtful; see the notes after them.", "values": {"sites": {"Ir": {"Vzz_1e21_V_per_m2": 6.11, "asymmetry": 0.8, "Vzz_axis": "along a", "isotope": "191Ir", "quadrupole_coupling_size_MHz": 121, "highest_NQR_line_MHz": 66.4}, "Te": {"Vzz_1e21_V_per_m2": -18.8, "asymmetry": 0.29}, "I": {"Vzz_1e21_V_per_m2": 14.6, "asymmetry": 0.79, "isotope": "127I", "quadrupole_coupling_size_MHz": 243, "highest_NQR_line_MHz": 66.4}}}, "structure": {"cell": {"a": 6.125, "b": 3.914, "c": 6.985, "beta": 91.29}, "sites": [["Ir", "2e", 0.0054, 0.25, 0.2412], ["Te", "2e", 0.782, 0.25, 0.9192], ["I", "2e", 0.2407, 0.25, 0.5863]], "relaxed_in": "r²SCAN+rVV10", "starting_structure": "a calculated one from the Alexandria database"}, "ground_state": {"method": "r²SCAN+rVV10", "program": "dft", "energy_above_hull_meV_per_atom": 57, "magnetic_order": "none"}, "notes_on_the_results": {"notes": ["By Löwdin's projections in the DFT code, Ir's d orbitals hold 8.14 electrons, and dxy + dx²−y² − (dxz + dyz)/2 − dz² is −0.04, with z along the axis of Vzz. These counts move charge from anions to cations, so they compare only between sites with like neighbours, and to about 0.03 electron. A positive imbalance makes Vzz more positive, but uneven p orbitals, which aren't counted, often outweigh it.", "The gradient at Ir is less sure than the known error says.", "Where the asymmetry is near 1, Vzz's sign and axis say little.", "The remaining notes are on the crystal's structure and ground state.", "In our tests on compounds of Rh, Ir, Pd, Pt or Au with oxygen or a halogen, so narrow a gap in r²SCAN+rVV10 was typically 45 to 65% narrower than HSE06's, which may itself be too wide."]}, "run_times": {"this_property": ["r²SCAN+rVV10 single point with electric field gradients (6 atoms, 216 k-points): 47 s on 4 vCPUs (Intel Xeon).", "r²SCAN+rVV10 single point (6 atoms, 216 k-points): 27 s on 4 vCPUs (Intel Xeon).", "Together these used 4.9 vCPU-minutes."]}}